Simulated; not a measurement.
{"formula": "La2ZnTi3O10", "space_group": "I-4m2", "property": "elastic stiffness", "method": {"name": "r²SCAN, from the stresses under strains of about 1% with the atoms relaxed, at 0 K", "program": "dft", "known_error": "In our tests of r²SCAN on semiconductors and insulators without moments, the bulk modulus was typically 6% from the measured one (167 crystals), and the shear modulus 4%, mostly too high (57)."}, "notes": ["The constants are the independent ones, in Voigt's notation, with x along a and y in the plane of a and b.", "The first three moduli are a polycrystal's, as Hill's means of Reuss's and Voigt's bounds, and they give the sound speeds and the Debye temperature. The hydrostatic bulk modulus is a single crystal's, in the limit of zero pressure. The minimum conductivity is Cahill's estimate of what vibrations alone would carry in the same solid fully disordered, at high temperature, and isn't the crystal's.", "An elastically stable crystal can still have unstable vibrations.", "The remaining notes are on the crystal's structure and ground state.", "The gap in r²SCAN is typically 20 to 30% too narrow, by our tests."], "values": {"bulk_modulus_GPa": 152, "shear_modulus_GPa": 72.9, "young_modulus_GPa": 189, "poisson_ratio": 0.29, "elastically_stable": true, "elastic_constants_GPa": {"C11": 337, "C12": 97.1, "C13": 115, "C33": 147, "C44": 65.8, "C66": 100}, "density_g_per_cm3": 5.46, "hydrostatic_bulk_modulus_GPa": 140, "bulk_modulus_bounds_GPa": [140, 164], "shear_modulus_bounds_GPa": [66.5, 79.2], "universal_anisotropy_index": 1.1, "bulk_over_shear_modulus": 2.08, "young_moduli_along_x_y_z_GPa": [247, 247, 85.9], "linear_compressibilities_along_x_y_z_per_TPa": [0.85, 0.85, 5.47], "longitudinal_sound_speed_km_per_s": 6.75, "transverse_sound_speed_km_per_s": 3.65, "mean_sound_speed_km_per_s": 4.08, "debye_temperature_K": 526, "minimum_lattice_thermal_conductivity_W_per_m_K": 1.5}, "structure": {"cell": {"a": 3.822, "c": 26.933}, "sites": [["La", "4e", 0, 0, 0.4196], ["Zn", "2c", 0, 0.5, 0.25], ["Ti", "2a", 0, 0, 0], ["Ti", "4e", 0, 0, 0.1574], ["O", "4e", 0, 0, 0.0719], ["O", "4e", 0, 0, 0.2236], ["O", "4f", 0, 0.5, 0.0008], ["O", "4f", 0, 0.5, 0.1435], ["O", "4f", 0, 0.5, 0.6401]], "relaxed_in": "r²SCAN", "starting_structure": "a calculated one from the Materials Project"}, "ground_state": {"method": "r²SCAN", "program": "dft", "energy_above_hull_meV_per_atom": 45, "magnetic_order": "none"}, "run_times": {"this_property": ["r²SCAN relaxation in a fixed cell for the elastic constants, 5 runs (16 atoms, 128 k-points): from 14 s (1 step) to 24 s (7 steps) on 16 vCPUs, summing to 1.7 min."]}}